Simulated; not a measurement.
{"formula": "EuPd2Sb2", "space_group": "P4/nmm", "property": "relaxed structure and formation energy", "method": {"name": "r²SCAN", "program": "dft", "known_error": "On compounds other than oxides and halides in our tests, it missed measured formation enthalpies by 0.06 eV per atom and volumes by 1.6% on average. Its competing phases and elements may have used any of our builds. Put on one zero, their energies agreed within 0.13 meV per atom in nine of ten, but about one magnetic run in fifty ended in another state."}, "notes": ["A learned potential took the relaxation's first steps, and DFT finished it. No distortion of lower symmetry was looked for, except any that an order of spins or orbitals brings, so the crystal may be unstable against one.", "The values with spin–orbit coupling rest on a further run, with no atom moved and the spins started along c. All the others leave it out.", "The hull is built from a list of measured and predicted phases of these elements, in the same method. Most of those were relaxed by a learned potential and then loosely by DFT, which in a few left the potential's cell as it was.", "In our tests the cohesive energies of 22 transition metals missed by 0.4 eV per atom on average, and a compound carries its elements' errors in proportion.", "The states at the Fermi level are averaged over about 0.1 eV.", "A label such as Pd1 counts that element's sites, in the structure's order.", "r²SCAN can make the volume of a compound of divalent Eu 5% too small.", "r²SCAN can choose the wrong magnetic order in a metal."], "caution": "Some of these results are doubtful; see the notes after them.", "structure": {"origin_choice": 2, "cell": {"a": 4.627, "c": 10.717}, "sites": [["Eu", "2c", 0.25, 0.25, 0.2408], ["Pd", "2a", 0.75, 0.25, 0], ["Pd", "2c", 0.25, 0.25, 0.6288], ["Sb", "2b", 0.75, 0.25, 0.5], ["Sb", "2c", 0.25, 0.25, 0.872]], "relaxed_in": "r²SCAN", "before_relaxation": {"source": "a calculated one from the Materials Project", "space_group": "P4/nmm", "origin_choice": 2, "cell": {"a": 4.635, "c": 10.692}, "sites": [["Eu", "2c", 0.25, 0.25, 0.2412], ["Pd", "2a", 0.75, 0.25, 0], ["Pd", "2c", 0.25, 0.25, 0.6281], ["Sb", "2b", 0.75, 0.25, 0.5], ["Sb", "2c", 0.25, 0.25, 0.8723]]}}, "values": {"formation_energy_eV_per_atom": -0.841, "energy_above_hull_meV_per_atom": 0, "cohesive_energy_eV_per_atom": 3.94, "band_gap_eV": 0.0, "states_at_fermi_level_per_eV_per_atom": 0.54, "unenhanced_sommerfeld_coefficient_mJ_per_K2_per_mol_of_atoms": 1.28, "density_g_per_cm3": 8.81, "volume_Å3_per_atom": 22.94, "magnetic_order": "antiferromagnetic", "kind_of_order_is_decided_in_this_method": true, "net_moment_μB_per_formula_unit": 0.0, "formation_energy_with_spin_orbit_eV_per_atom": -0.837, "band_gap_with_spin_orbit_eV": 0.0, "states_at_fermi_level_with_spin_orbit_per_eV_per_atom": 0.77, "dimensions_of_bonding": 3, "is_polar": false, "nearest_neighbours_Å": {"Pd–Sb": 2.61, "Eu–Pd": 3.47}, "neighbours": {"Eu": "8 Pd (4 at 3.47 and 4 at 3.56 Å) and 8 Sb (4 at 3.49 and 4 at 3.62 Å) [1 more Sb at 3.95 Å]", "Pd1": "4 Sb at 2.69 Å, 4 Pd at 3.27 Å and 4 Eu at 3.47 Å", "Pd2": "5 Sb (1 at 2.61 and 4 at 2.69 Å) and 4 Eu at 3.56 Å", "Sb1": "4 Pd at 2.69 Å, 4 Sb at 3.27 Å and 4 Eu at 3.62 Å [distorted cuboctahedron]", "Sb2": "5 Pd (1 at 2.61 and 4 at 2.69 Å) and 4 Eu at 3.49 Å [1 more Eu at 3.95 Å]"}, "lowest_mixture_of_other_formulas": [{"formula": "Eu3Pd6Sb5", "space_group": "Pmmn", "share_of_atoms": 0.56, "formation_energy_eV_per_atom": -0.874, "structure_is_by_analogy": true}, {"formula": "Eu2Pd3Sb4", "space_group": "I4/mmm", "share_of_atoms": 0.36, "formation_energy_eV_per_atom": -0.85, "structure_is_by_analogy": true}, {"formula": "PdSb", "space_group": "P6_3/mmc", "share_of_atoms": 0.08, "formation_energy_eV_per_atom": -0.429, "structure_is_from": "the Materials Project"}], "energy_above_that_mixture_meV_per_atom": -11}, "measured": ["The measured magnetic order is antiferromagnetic, down to 1.8 K, by magnetic susceptibility, on a single crystal (Das et al., arXiv:0912.1550, 2009).", "The measured Néel temperature is 6.1 K, by heat capacity, on a single crystal (Das et al., arXiv:0912.1550, 2009).", "The measured Weiss temperature is −12.9 K, along c, from the magnetic susceptibility, on a single crystal (Das et al., arXiv:0912.1550, 2009).", "A real order can be non-collinear, or repeat over a longer distance than any of the few arrangements that are calculated.", "Measured: band gap 0 eV (metallic, no gap)."], "notes_on_the_results": {"notes": ["The formation energy is relative to distorted bcc Eu (antiferromagnetic in r²SCAN), fcc Pd (ferromagnetic in r²SCAN, unlike the real metal; the moments lower that metal by about 10 meV per Pd atom) and rhombohedral Sb.", "Learned potentials relaxed some other structures of this formula and put them higher, and DFT didn't calculate them, so one may still be lower. The nearest is in space group I4/mmm, and is estimated to lie about 20 meV per atom higher.", "The relaxed crystal is itself among the listed phases, one from the Materials Project, and the Materials Project or the COD lists a sample in its space group.", "It has no gap, as the valence and conduction bands overlap, by at least 0.52 eV. r²SCAN puts europium's filled 4f states too high, which often closes a gap.", "Spin–orbit coupling's change in the states at the Fermi level is so large that it may come from a sharp peak in the density of states, and is then unreliable."]}, "run_times": {"relaxation_and_ground_state": ["r²SCAN single point, 4 runs (10 atoms, spin-polarised): from 16 s (75 k-points) to 33 s (196 k-points, light settings) on 4 vCPUs (AMD EPYC), summing to 90 s.", "r²SCAN single point, 6 runs (spin-polarised): from 13 s (10 atoms, 384 k-points) to 42 s (20 atoms, 192 k-points) on 16 vCPUs (AMD EPYC), summing to 2.3 min.", "r²SCAN relaxation (10 atoms, 192 k-points, spin-polarised, 5 steps): 19 s on 16 vCPUs (AMD EPYC).", "r²SCAN single point with band energies (20 atoms, 192 k-points, bands at 122 k-points, spin-polarised): 2.3 min on 16 vCPUs (AMD EPYC).", "r²SCAN single point with density of states (20 atoms, 75 k-points, 600-point k-mesh for the density of states, spin-polarised): 63 s on 16 vCPUs (AMD EPYC).", "r²SCAN+SOC single point with density of states (20 atoms, 75 k-points, 600-point k-mesh for the density of states): 28 min on 16 vCPUs (AMD EPYC).", "Together these used 9.1 vCPU-hours."]}}